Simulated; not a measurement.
{"formula": "CoIr5", "space_group": "Cmmm", "property": "plasma frequency and Fermi velocity", "method": {"name": "r²SCAN", "program": "The DFT code and BoltzTraP2 26.3.1", "known_error": "In our tests on 28 metals, its plasma frequencies missed the measured ones by 13% in the median and were mostly too high, most of all in the magnets Fe and FeSn, at 1.7 and 2.6 times the measured."}, "notes": ["BoltzTraP2 interpolated the bands from 11197 irreducible k-points. The sums over the Fermi surface are at 300 K, without spin–orbit coupling. The plasma frequency is Drude's, unscreened. All electrons are taken to have one mean free path λ, which isn't calculated. Correlations that make electrons heavier are left out.", "These are the figures of the magnetic order that is given, and can change much with that order.", "The remaining notes are on the crystal's structure and ground state.", "r²SCAN puts the magnetic metals Cr, Fe and Co too low in energy beside many of their compounds, so one that has been made can seem unstable, most of all where that element is among its competing phases.", "r²SCAN can give a metal moments that are too large, or that the real one lacks, and can choose the wrong order."], "values": {"plasma_frequency_eV": 4.6, "rms_fermi_velocity_1e5_m_per_s": 3.76, "resistivity_times_mean_free_path_1e-16_ohm_m2": 9.5, "lowest_plasma_frequency_eV": 4.37, "highest_plasma_frequency_eV": 4.84, "resistivity_times_mean_free_path_along_best_axis_1e-16_ohm_m2": 8.82, "resistivity_times_mean_free_path_along_worst_axis_1e-16_ohm_m2": 10.0}, "structure": {"cell": {"a": 3.813, "b": 11.408, "c": 3.798}, "sites": [["Co", "2a", 0, 0, 0], ["Ir", "2c", 0.5, 0, 0.5], ["Ir", "4i", 0, 0.3322, 0], ["Ir", "4j", 0, 0.1639, 0.5]], "relaxed_in": "r²SCAN", "starting_structure": "a calculated one from the Alexandria database"}, "ground_state": {"method": "r²SCAN", "program": "dft", "energy_above_hull_meV_per_atom": 15, "magnetic_order": "antiferromagnetic"}, "notes_on_the_results": {"notes": ["The plasma frequency is 4.84 eV along c, 4.57 along a and 4.37 along b, with a root mean square of 4.60.", "The resistivity times λ is 8.82 × 10⁻¹⁶ Ω m² along c, 9.76 along a and 10.0 along b, with a harmonic mean of 9.50."]}, "run_times": {"this_property": ["r²SCAN single point with band energies, 44 runs (12 atoms, 540 k-points, spin-polarised): from 19 s (bands at 78 k-points) to 51 s (bands at 467 k-points) on 16 vCPUs, summing to 30 min.", "BoltzTraP2, band interpolation and Boltzmann transport, 4 runs (12 atoms): from 6 s (18 bands, 78 irreducible k-points) to 16 s (20 bands, 1,319 irreducible k-points) on 4 vCPUs (Intel Xeon), summing to 37 s.", "BoltzTraP2, band interpolation and Boltzmann transport, 2 runs (12 atoms, 20 bands): 53 s (3,789 irreducible k-points) and 7.3 min (11,197 irreducible k-points) on 32 vCPUs.", "Together these used 12 vCPU-hours."]}}